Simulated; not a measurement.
{"formula": "Pd2RhTe4", "space_group": "C2/m", "property": "optical response and colour of a metal", "method": {"name": "r²SCAN", "program": "dft", "known_error": "In our tests on 21 metals, its reflectance near 633 nm missed the measured one by 4 percentage points in the median, but by 19 to 28 in copper, TiN and AuAl₂, and in an earlier test by 38 in VN."}, "notes": ["The spectrum is that of independent particles, without local fields or spin–orbit coupling. The free electrons' damping isn't calculated, but taken as 0.1 eV. The transitions between bands are smeared by 0.1 eV, and their lifetimes, which would smooth peaks and dips, are left out.", "A reflectance is a flat surface's at normal incidence, and the colour is that of its mirror reflection in daylight. They and ε are means over polarisations. The film is free-standing and has that mean ε, and the sunlight is AM1.5G. The sphere is far smaller than the wavelength, and a value for a range is a mean over photon energy.", "The lowest plasmon is taken as the first energy at which ε₁ rises through zero with an ε₂ under 2, or under 5 if that zero is sharp. The strongest peak of energy loss can lie far higher. Over 8 eV ε₁ often grazes zero, so the plasmon can be many eV wide, and another zero could have counted. Its energy hasn't been tested against measurement."], "structure": {"cell": {"a": 13.006, "b": 4.103, "c": 6.931, "beta": 119.86}, "sites": [["Pd", "4i", 0.2656, 0, 0.2876], ["Rh", "2a", 0, 0, 0], ["Te", "4i", 0.1105, 0, 0.449], ["Te", "4i", 0.3687, 0, 0.0191]], "relaxed_in": "r²SCAN", "starting_structure": "a calculated one from the Alexandria database"}, "values": {"unscreened_plasma_energy_of_free_electrons_eV": 3.91, "least_unscreened_plasma_energy_over_polarisations_eV": 3.22, "polarisation_of_plasmon_and_onset": "in the direction in which the crystal conducts best", "lowest_plasmon_eV": 18.17, "interband_onset_eV": null, "reflectance_percent": {"450 nm": 55, "550 nm": 59, "633 nm": 60, "650 nm": 61}, "permittivity_at_633_nm": {"ε1": -6.3, "ε2": 16}, "interband_ε2": {"0.5 eV": 95, "0.75 eV": 64, "1 eV": 49, "1.25 eV": 33, "1.5 eV": 24, "2 eV": 16, "3 eV": 9.4, "5 eV": 5.9}, "plasmonic_quality_−ε1/ε2_at_633_nm": 0.39, "colour_CIELAB": {"L*": 81, "a*": 0, "b*": 3, "C*": 3}, "sunlight_absorbed_by_an_opaque_piece_percent": 35, "daylight_through_a_10_nm_film_percent": 27, "width_of_hyperbolic_range_eV": 0.0, "absorption_of_a_small_sphere_in_water_um2_per_um3": {"400 to 700 nm": 21, "700 to 1350 nm": 4.5}, "mean_interband_ε2_from_800_to_2500_nm": 50}, "ground_state": {"method": "r²SCAN", "program": "dft", "energy_above_hull_meV_per_atom": 51, "magnetic_order": "none"}, "notes_on_the_results": {"notes": ["The free electrons' plasma energy is 3.91 eV (4.6 at 16° from a, 3.7 along b and 3.2 at 46° from c). The plasmon is given for light polarised in the direction in which the crystal conducts best. That polarisation's ε₁ first rises through zero at 6.44 eV, but with an ε₂ of 4.3 that is too damped to count as a plasmon. With such a loss a zero counts only if its width is under a fifth of its energy, and this one's width is 3.66 eV. The lowest zero that is sharp, or has little loss, is the plasmon at 18.17 eV.", "For light polarised in the direction in which the crystal conducts best, the ε₂ of the transitions between bands is already over 1 at 0.3 eV, the lowest energy that is looked at, so no onset is given. A clear window, in which it stays under 1 just above the plasmon, is looked for only where the plasmon lies under 5 eV.", "At 633 nm, by axis, ε is −13 + 14i at 8° from a, −4.7 + 15i along b and −1.4 + 19i nearly perpendicular to the ab plane. Depending on the polarisation, the reflectance runs from 54 to 70%, a contrast of 15 points by the unrounded values.", "The absorption of a small sphere of it in water has no strong, clear peak between 0.5 and 5 eV, but rises to 69 μm² per μm³ by 5 eV. The sphere's plasmon needs ε₁ near −3.5 and a small ε₂.", "From 4.40 eV to 5.87 eV, ε₁ is negative for one polarisation and positive for another, and that is the widest of several such stretches. But to count as hyperbolic it has to be larger in size than ε₂ in both, and no such range is 0.05 eV wide. Within that stretch it comes nearest at 5.60 eV, where ε is −1.4 + 4.7i nearly perpendicular to the bc plane and 1.0 + 5.9i along b."]}, "run_times": {"this_property": ["r²SCAN single point with independent-particle optics (7 atoms, 384 k-points, 121 bands, k·p interpolation between the k-points): 2.7 min on 4 vCPUs (AMD EPYC)."]}}